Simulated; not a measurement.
{"formula": "Sr3B6O11(OH)2", "space_group": "P-1", "property": "relaxed structure and formation energy", "method": {"name": "r²SCAN", "program": "dft", "known_error": "On oxides and halides in our tests, it missed measured formation enthalpies by 0.07 eV per atom and volumes by 1% on average. Its competing phases and elements may have used any of our builds. Put on one zero, their energies agreed within 0.13 meV per atom in nine of ten, but about one magnetic run in fifty ended in another state."}, "notes": ["The hull is built from a list of measured and predicted phases of these elements, in the same method. Most of those were relaxed by a learned potential and then loosely by DFT, which in a few left the potential's cell as it was.", "A label such as Sr1 counts that element's sites, in the structure's order.", "Our list of phases has no other structure of this formula, so none was compared.", "The gap in r²SCAN is typically 20 to 30% too narrow, by our tests."], "values": {"formation_energy_eV_per_atom": -2.706, "energy_above_hull_meV_per_atom": 0, "cohesive_energy_eV_per_atom": 6.21, "band_gap_eV": 5.74, "gap_is_direct": true, "least_direct_gap_eV": 5.74, "density_g_per_cm3": 3.57, "volume_Å3_per_atom": 10.43, "magnetic_order": "none", "dimensions_of_bonding": 3, "is_polar": false, "nearest_neighbours_Å": {"H–O": 0.97, "B–O": 1.34, "Sr–O": 2.43}, "neighbours": {"Sr1, Sr2 and Sr3": "8 O at 2.43 to 2.80 Å [more O from 3.27 Å]", "H1": "1 O at 0.99 Å, facing 1 O at 1.69 Å (O–H···O 166°)", "H2": "1 O at 0.97 Å, facing 1 O at 2.01 Å (O–H···O 169°)", "B1, B4, B5 and B6": "4 O at 1.42 to 1.52 Å", "B2 and B3": "3 O at 1.34 to 1.41 Å", "O1, O2, O7, O8, O9 and O10": "2 B at 1.39 to 1.52 Å (118 to 123° apart) and 2 Sr at 2.50 to 2.80 Å", "O3": "1 B at 1.34 Å and 2 Sr at 2.57 and 2.64 Å", "O4, O6 and O12": "2 B at 1.42 to 1.46 Å (119 to 123° apart) and 1 Sr at 2.43 to 2.47 Å", "O5": "1 B at 1.34 Å and 3 Sr (1 at 2.54, 1 at 2.62 and 1 at 2.65 Å)", "O11 and O13": "1 H at 0.97 to 0.99 Å, 1 B at 1.49 to 1.50 Å and 2 Sr at 2.58 to 2.72 Å"}, "shortest_distances_of_other_pairs_Å": {"Sr–B": 2.89, "Sr–Sr": 3.55}, "lowest_mixture_of_other_formulas": [{"formula": "Sr2B5O9(OH)", "space_group": "P2_1/c", "share_of_atoms": 0.477, "formation_energy_eV_per_atom": -2.747, "structure_is_from": "the Materials Project"}, {"formula": "Sr2H3B5O11", "space_group": "C2", "share_of_atoms": 0.398, "formation_energy_eV_per_atom": -2.513}, {"formula": "Sr3(BO3)2", "space_group": "R-3c", "share_of_atoms": 0.125, "formation_energy_eV_per_atom": -3.097, "structure_is_from": "the Materials Project"}], "energy_above_that_mixture_meV_per_atom": -8}, "measured": ["Measured at 298 K: a = 6.628 Å, b = 6.671 Å, c = 11.393 Å, α = 91.06°, β = 94.50° and γ = 93.12° (Heyward et al., Inorganic Chemistry, 2012; COD 4328762). The relaxed volume is 0.1% smaller. In the measured cell, the relaxed fractional coordinates put every atom but H within 0.02 Å of its measured place, and every H within 0.16 Å. A measured place of H is often rough, above all where it was found with X-rays, which hardly see H and put it too near the atom that it is bonded to.", "Measured: volume 10.44 Å³/atom (298 K, diffraction)."], "structure": {"cell": {"a": 6.623, "b": 6.671, "c": 11.392, "alpha": 91.07, "beta": 94.46, "gamma": 93.24}, "sites": [["Sr", "2i", 0.0679, 0.3781, 0.2648], ["Sr", "2i", 0.3214, 0.2367, 0.9724], ["Sr", "2i", 0.3753, 0.7267, 0.4784], ["H", "2i", 0.2536, 0.6574, 0.9048], ["H", "2i", 0.486, 0.3577, 0.7454], ["B", "2i", 0.0531, 0.8541, 0.2766], ["B", "2i", 0.1158, 0.7795, 0.0652], ["B", "2i", 0.1767, 0.2361, 0.5596], ["B", "2i", 0.2646, 0.966, 0.7021], ["B", "2i", 0.3813, 0.979, 0.2016], ["B", "2i", 0.4595, 0.6613, 0.7719], ["O", "2i", 0.0121, 0.2752, 0.6253], ["O", "2i", 0.0114, 0.7287, 0.1639], ["O", "2i", 0.0346, 0.7247, 0.9575], ["O", "2i", 0.0584, 0.97, 0.7313], ["O", "2i", 0.2418, 0.3621, 0.4785], ["O", "2i", 0.2693, 0.8974, 0.2954], ["O", "2i", 0.2835, 0.0628, 0.5835], ["O", "2i", 0.3004, 0.8913, 0.0827], ["O", "2i", 0.3096, 0.7514, 0.6915], ["O", "2i", 0.3673, 0.1988, 0.1952], ["O", "2i", 0.3726, 0.5858, 0.8818], ["O", "2i", 0.4075, 0.0739, 0.7874], ["O", "2i", 0.4597, 0.5171, 0.2851]], "relaxed_in": "r²SCAN", "before_relaxation": {"source": "a measured one from the Crystallography Open Database", "space_group": "P-1", "cell": {"a": 6.628, "b": 6.671, "c": 11.393, "alpha": 91.06, "beta": 94.5, "gamma": 93.12}, "sites": [["Sr", "2i", 0.0665, 0.378, 0.265], ["Sr", "2i", 0.3207, 0.2362, 0.9714], ["Sr", "2i", 0.3749, 0.7274, 0.4782], ["H", "2i", 0.2679, 0.6687, 0.9035], ["H", "2i", 0.4746, 0.3756, 0.74], ["B", "2i", 0.0524, 0.8553, 0.2769], ["B", "2i", 0.1156, 0.78, 0.0653], ["B", "2i", 0.176, 0.2364, 0.5591], ["B", "2i", 0.2655, 0.9658, 0.7023], ["B", "2i", 0.3812, 0.9795, 0.2016], ["B", "2i", 0.4616, 0.6607, 0.7715], ["O", "2i", 0.0109, 0.276, 0.6247], ["O", "2i", 0.0122, 0.7277, 0.1641], ["O", "2i", 0.0347, 0.7263, 0.9576], ["O", "2i", 0.06, 0.9696, 0.7319], ["O", "2i", 0.241, 0.362, 0.4786], ["O", "2i", 0.2693, 0.899, 0.2957], ["O", "2i", 0.2846, 0.0631, 0.5832], ["O", "2i", 0.3006, 0.8919, 0.0822], ["O", "2i", 0.3107, 0.7503, 0.6911], ["O", "2i", 0.3666, 0.2004, 0.1946], ["O", "2i", 0.3729, 0.5841, 0.8811], ["O", "2i", 0.4081, 0.0736, 0.7876], ["O", "2i", 0.4579, 0.5176, 0.286]]}}, "notes_on_the_results": {"notes": ["DFT reaches this structure both by itself and after a learned potential has taken the relaxation's first steps. No distortion of lower symmetry was looked for, except any that an order of spins or orbitals brings, so the crystal may be unstable against one.", "Through its 8 O, Sr1 shares a face with 1 Sr, edges with 1 Sr and 3 B, and corners with 3 Sr and 7 B. Through its 8 O, Sr2 shares edges with 3 Sr and 4 B, and corners with 1 Sr and 5 B. Through its 8 O, Sr3 shares a face with 1 Sr, edges with 2 Sr and 3 B, and corners with 2 Sr and 7 B. Through its 3 to 4 O, each B shares edges with 1 to 2 Sr, and corners with 2 to 5 Sr and 2 to 4 B (B–O–B 118 to 123°).", "The formation energy is relative to fcc Sr (ferromagnetic in r²SCAN, unlike the real metal; the moments lower that metal by about 8 meV per Sr atom), H₂ molecules, α-rhombohedral B and O₂ molecules.", "The relaxed crystal is itself among the listed phases, one from the Materials Project, and the Materials Project or the COD lists a sample in its space group.", "No moments survive from a start with parallel spins.", "The band gap is direct, at Γ."]}, "run_times": {"relaxation_and_ground_state": ["The learned potential PET-MAD, first guess at the structure, which DFT may not use (48 atoms): 20 s on 4 vCPUs (AMD EPYC).", "r²SCAN single point, 3 runs (48 atoms): from 13 s (18 k-points, spin-polarised) to 38 s (90 k-points) on 16 vCPUs (AMD EPYC), summing to 65 s.", "r²SCAN relaxation, 2 runs (48 atoms, 18 k-points, 6 steps): 16 s each on 16 vCPUs (AMD EPYC).", "r²SCAN single point with band energies, 2 runs (48 atoms, 18 k-points): 12 s (bands at 7 k-points) and 51 s (bands at 103 k-points) on 16 vCPUs (AMD EPYC).", "Together these used 44 vCPU-minutes."]}}